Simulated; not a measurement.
{"formula": "CaGa2As2", "space_group": "R-3m", "property": "point defect", "of": {"defect": "S on As's site"}, "method": {"name": "r²SCAN supercell at one k-point, searched from several starting structures in PBEsol, corrected for its size, and set against HSE06's band edges", "program": "VASP 6.6.1, with our DFT code for the band edges and the permittivity, and pydefect 0.10.1 for the correction", "known_error": "Twenty donors' levels were 0.15 eV from measured ones on average, but the seven deeper than 0.1 eV were 0.4 off and the worst 1.4; formation energies were 0.5 eV off for Schottky and Frenkel pairs, nearly all in halides, and a like calculation of neutral oxygen vacancies was 0.8 eV off."}, "notes": ["Charges from +1 to −1 were calculated, in a supercell of 50 atoms whose images lie 10.3 Å apart. There, at one mean-value k-point, away from Γ, VASP relaxed 13 defect structures with PBEsol, and then, with r²SCAN, the best at each charge that the defect held. A relaxation stops, often at its first step in the second functional, once it is predicted to gain under 4 meV more in the first or 8 meV in the second, and that gain is counted. One that runs out of steps may have up to 50 meV left. The size correction (after Kumagai and Oba) uses a static permittivity of 16.5 to 19.5 by axis, from our DFT code's perturbation theory with r²SCAN. That functional gives this crystal a direct gap of only 0.23 eV, so the permittivity is a rough one, from a coarse k-mesh that avoids the points of high symmetry."], "caution": "Some of these results are doubtful; see the notes after them.", "structure": {"cell": {"a": 3.987, "c": 24.966}, "sites": [["Ca", "3a", 0, 0, 0], ["Ga", "6c", 0, 0, 0.4513], ["As", "6c", 0, 0, 0.2564]], "relaxed_in": "r²SCAN", "starting_structure": "a calculated one from the Materials Project"}, "values": {"host_band_gap_eV": 0.4, "stable_charges": [1, 0, -1], "transition_levels": [{"charges": "+1/0", "above_valence_band_eV": 0.39, "below_conduction_band_eV": 0.01, "kind": "shallow donor"}, {"charges": "0/-1", "above_valence_band_eV": 0.39, "below_conduction_band_eV": 0.01}], "formation_energy_with_fermi_level_at_valence_band_top_eV": {"+1": 1.96, "0": 2.34, "-1": 2.73}, "formation_energy_with_fermi_level_in_mid_gap_eV": 2.15, "growth_for_these_energies": {"favours_the_defect": "most", "chemical_potentials_from_elements_at_0_K_eV": {"S": -2.86, "As": -0.9}, "in_equilibrium_with": ["solid GaAs from the Materials Project", "solid CaGa₄ from the Materials Project", "solid CaS from the Materials Project"]}}, "ground_state": {"method": "r²SCAN", "program": "our DFT code", "energy_above_hull_meV_per_atom": 0, "magnetic_order": "none"}, "notes_on_the_results": {"notes": ["Aligned by the mean electrostatic potential, HSE06's valence-band top lies 0.09 eV below r²SCAN's, and its conduction-band bottom 0.14 eV above r²SCAN's, whose gap is 0.17 eV with the supercell's settings. Unless it is said below, a deep level stays put while those edges move, so its depth changes by that edge's shift.", "The level (+1/0) is shallow: no deeper state of its electron was found by a search that began in PBEsol, and a hydrogen-like model with a calculated band mass of 0.23 free-electron masses binds it by roughly 0.01 eV.", "At a charge of +1, it has 3 Ga at 2.57 to 2.59 Å and 3 Ca at 2.98 Å, where As had 3 Ga at 2.52 Å and 3 Ca at 3.00 Å. At a charge of −1, it has 2 Ga at 2.46 Å and 3 Ca at 2.80 to 2.95 Å, where As had 3 Ga at 2.52 Å and 3 Ca at 3.00 Å (of which 1 Ga is now 4.25 Å away), and one Ga atom has moved 1.5 Å away from the defect's site.", "The level (0/−1) lies so near the conduction-band bottom that the charge −1 may not be stable. Only the nearest neighbours are listed, so longer bonds may be left out.", "Another form of this crystal is 2 meV per atom lower, so this one may be unstable to a distortion that this supercell can't hold.", "The remaining notes are on the crystal's structure and ground state.", "In r²SCAN, a gap as narrow as this crystal's is often half the real one, or less."]}, "run_times": {"this_property": ["Our DFT code, r²SCAN single point (5 atoms, 100 k-points): 5 s on 4 vCPUs (Intel Xeon 6975P-C).", "Our DFT code, HSE06 single point with band energies, 2 runs (5 atoms, 196 k-points, bands at 3 k-points): 32 to 47 s each on 16 vCPUs (AMD EPYC).", "Our DFT code, r²SCAN single point with band energies (5 atoms, 200 k-points, bands at 4 k-points): 8 s on 4 vCPUs (AMD EPYC 9R45).", "Our DFT code, r²SCAN DFPT permittivity and Born charges with their ground state (5 atoms, 100 k-points): 3.2 min on 4 vCPUs (Intel Xeon 6975P-C).", "Our DFT code, r²SCAN DFPT Γ-point phonons with their ground state (5 atoms, 100 k-points): 12 min on 4 vCPUs (AMD EPYC 7R32).", "pydefect, finite-size charge corrections, 13 runs: 2 to 3 s each on 4 vCPUs, summing to 33 s.", "Its runs, timed or not, include those on the perfect crystal, and any on an element, but not those behind its hull of competing phases."]}}